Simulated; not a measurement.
{"defect": "a vacancy of O", "passivant": "F", "place": "2.4 Å into the amorphous InGaZnO₄ from interface 1, amorphous InGaZnO₄ under amorphous Al₂O₃", "stack": "amorphous Al₂O₃ on amorphous InGaZnO₄", "series": ["the passivants of one O vacancy (at O74, a vacancy of O) in a stack of amorphous Al₂O₃ on amorphous InGaZnO₄, by the passivant", "F at the O vacancy of amorphous InGaZnO₄ in a stack of amorphous Al₂O₃ on amorphous InGaZnO₄, by its depth at interface 1, amorphous InGaZnO₄ under amorphous Al₂O₃", "F, at the vacancy that O74 leaves in a stack of amorphous Al₂O₃ on amorphous InGa₃Zn₂O₈, and in stacks made from the same glass, by the channel's share of In among In and Ga"], "model": "The clean cell has 270 atoms and is 11.0 × 11.0 Å in the plane. It repeats 14 Å of amorphous InGaZnO₄ and 11 Å of amorphous Al₂O₃, with no vacuum. The periodic stack has 14 Å of amorphous InGaZnO₄ and 11 Å of amorphous Al₂O₃, with two abrupt interfaces and no hydrogen. Both glasses were melted and quenched together, with walls to keep their cations from mixing, on the learned potential NEP89, and then annealed on the learned potential PET-MAD, while a restraint kept the layers from polarising along the normal. This one was chosen from 8 that r²SCAN relaxed, by their energies, gaps, built-in fields and odd coordinations. r²SCAN aged it by keeping whichever of 630 local disturbances lowered it, and relaxed its atoms and its period at a fixed area. The disorder of so small a cell leaves a built-in field of about 0.4 V/nm in the amorphous InGaZnO₄, in r²SCAN. It is one model of many possible local structures.", "method": "Plane-wave PAW DFT in our DFT code, with waves that fade out about a cutoff of 510 eV and end at 561, the one k-point (¼, ¼, ¼) and 0.01 eV of Gaussian smearing. The meta-GGA r²SCAN and the screened hybrid HSE06 each relaxed all the atoms, at a fixed lattice. The learned potential PET-MAD, which knows no charge, relaxed 52 starts of the bare defect and 46 with the passivant, and proposed their forms. Rough neutral single points, and then the relaxed states' orbitals, suggested which charges could be stable with the Fermi level between about 0.0 and 2.9 eV on HSE06's scale below. No charge past ±4 was tried, nor past ±2 in a cell that differs from the clean one only by an O atom or an added H. r²SCAN relaxed the likeliest forms, and any that were built by rule, with the charge +2, +1 or 0 when bare and +1 or 0 with the passivant. In each charge that the bare defect or the passivated one held, it also relaxed any new form among the lowest two that another learned potential found from those forms and 32 or more distortions. For the bare and the passivated defect that search had two rounds, whose starts and forms are counted together, repeats included. The second had more and other distortions, and handed up to twice as many forms to r²SCAN. HSE06 relaxed the lowest of them, and further starts. Each charge's lowest state was then solved again with a free spin and a search for lower electronic states. A charge counts only if it stays at the defect, and its periodic images are removed by this study's own solution of Komsa and Pasquarello's model for layered dielectrics. The single points are only of the charges that HSE06 holds. So small a cell can't show a shallow level. A layer's band edges are calculated apart, in the same functional on a k-mesh, and lined up by the potential at its inner atoms. They are the bulk material's, and lack a thin layer's confinement, though a monolayer's are those of the lone sheet. A crystal's have r²SCAN's shift from spin–orbit coupling, which nothing else has, and a glass's lie in the tails of its bands. No energy has vibrations or temperature.", "known_errors": "Against 10 measured activation energies of H₂'s reaction with dangling bonds and of the H's loss, with zero-point terms, HSE06 was 0.35 eV off on average (16% of their size). That missed our marks, but beat predicting no change between like cases. The others' mean misses were: HISS 0.36 eV (17%), r²SCAN 0.39 eV (18%). At the Si and Ge of a channel, its barriers counted from H₂ in the gas were on average 0.33 eV too low (21%), and its energies to free an H atom 0.48 eV too high (18%). Some of the measured barriers count from H₂ dissolved in the oxide, which could move that first error by 0.1 eV (6%) either way. Those are all in Si, SiGe, SiC or SiO₂, and no other material's, passivant's or step's energy was checked. r²SCAN's anharmonic X–H stretches were on average 2.6% from 12 measured ones, some of them on free surfaces. That failed our check, as it did no better between like cases than predicting no change. Against 10 measured levels of dangling bonds at Si and SiC under SiO₂, HSE06 was 0.58 eV off on average (28% of the gap). That failed our check, as it did no better between like cases than predicting no change. On Si its +1/0 levels were on average 0.31 eV too low (28%), and its 0/−1 levels 0.13 eV too high (12%). On SiC those of a C adatom over a second-layer C, which may not be the measured centre, were 2.01 eV too high (62%). Against 46 measured levels of main-group defects in bulk crystals, placed in the middle of such stacks' channels, HSE06 gave a value for 43, and was 0.13 eV off on average (7% of the gap). That missed our marks, but beat predicting no change between like cases. Against 24 measured levels of transition metals placed likewise, HSE06 was 0.18 eV off on average (13% of the gap). That passed our check. Against 9 measured levels in insulators, which are less surely assigned, HSE06 gave a value for 7, and was 0.54 eV off on average (8% of the insulator's calculated gap), mostly too low. That missed our marks, but beat predicting no change between like cases. Against 36 measured valence offsets at insulators, HSE06 was 0.73 eV off on average (36% of their size), mostly too low. That missed our marks, but beat predicting no change between like cases. HSE06's isotropic hyperfine couplings were a median of 22% from 9 measured ones. That missed our marks, but beat predicting no change between like cases. This stack's HSE06 barrier for holes from amorphous InGaZnO₄ into amorphous Al₂O₃, as a mean over its interfaces, is 1.21 eV (127%) under one laboratory's measurement, and has the opposite sign, so which side's band edge is the higher is probably wrong here. A 4×4 k-mesh moved r²SCAN's formation energies of seven defects by up to 0.03 eV (about 1%) in a stack on Si that is 12 Å wide, and a Si vacancy's by 0.18 eV (about 5%) in one of 11 Å. The search for forms had one round unless the method says two, and it can miss a lower one, above all in a glass. After one round, a harder search put some charge over 0.1 eV lower in r²SCAN in 18 of 70 random defects, by 0.55 eV on average (19% of those formation energies) and up to 1.3. After two, a third round did so in 8 of 50 others, by 0.47 eV on average (23% of those formation energies) and up to 1.0. A state with fewer than two unpaired electrons had our DFT code's light search for lower electronic states, and its standard one lowered none of 180 such states. In 139 defects, VASP's r²SCAN levels on the same structures differed by 0.02 eV on average (0.8% of the first layer's HSE06 gap). In 73 cases drawn at random, a wider search from another seed found a passivated form over 0.1 eV lower in r²SCAN for 21, by up to 3.44 eV (74% of its binding energy). In 69 cases, VASP's r²SCAN binding energy on the same structures differed by 0.03 eV on average (0.5%).", "notes": ["The lone interstitial: In HSE06's charge −1 it brings the new bonds Ga6–O258, In21–O75, In23–O237, In30–O237, In33–F271, In36–F271, Zn41–O237, Zn54–O75, Zn56–O224, Zn56–F271 and O82–Al176. Charge +1 is lower in part of the gap, with holes in a new bond between two of the stack's anions beside the F. At the valence edge only the ion is used, since such a glass can trap holes in that way by itself. In HSE06's charge −1 the stack has rebonded well beyond the defect, and an atom over 5 Å away has moved by over 1 Å. Its energy and levels include that rearrangement.", "In HSE06 the valence band of amorphous Al₂O₃ reaches into the gap of amorphous InGaZnO₄, to 0.41 eV, so a level or a Fermi level under that lies in that band.", "Bare: In r²SCAN charge +2 lies 0.78 eV lower, by its relaxation alone, once the defect has moved to a site nearby, which isn't counted here.", "Bare: No vacancy was annealed. An ionic glass can close up around an ionised one, so charge +2 may reach lower forms, which would raise its levels. In two bulk cells of amorphous IGZO, anneals gained 0.5 to 0.9 eV, though much of that may have been the glass's own ageing.", "Bare: A level within about 1 eV of an edge of amorphous InGaZnO₄ may be that of a carrier which the glass traps by itself, beside the defect.", "Bare: At a level outside the gap of amorphous InGaZnO₄, one of the two charges would in time give its carrier to those bands. It stays at the defect here, since this thin cell's gap is wider or its own atoms hold it.", "With the passivant: Other charges were tried only in r²SCAN, which gave none that HSE06 took up. This cell can't show a shallow level."], "conventions": "Edges, levels and orbitals count from each functional's own valence edge of amorphous InGaZnO₄, where that layer comes nearest to the bare defect, though a lone interstitial inside that layer counts from the edge at its own place. A built-in field makes that edge vary with depth, which moves any energy that changes the charge. A binding energy is what it takes to remove the passivant, and a reaction energy is negative where passivation gives energy off. An energy at an edge or at mid-gap has the Fermi level there in amorphous InGaZnO₄, and each defect in its lowest held charge. Atoms keep their numbers in the clean stack, added ones follow those, and z runs across the layers. Each near atom is at its periodic image nearest the defect, so a bond may cross the cell's edge. An IAO charge is an atom's charge in our DFT code's intrinsic atomic orbitals.", "band_edges_eV": {"HSE06": {"amorphous InGaZnO₄": {"valence": 0.0, "conduction": 2.62}, "amorphous Al₂O₃": {"valence": 0.41, "conduction": 5.85}}, "HISS": {"amorphous InGaZnO₄": {"valence": 0.0, "conduction": 3.55}, "amorphous Al₂O₃": {"valence": 0.35, "conduction": 6.85}}, "TASK": {"amorphous InGaZnO₄": {"valence": 0.0, "conduction": 2.47}, "amorphous Al₂O₃": {"valence": 0.32, "conduction": 6.43}}, "r²SCAN": {"amorphous InGaZnO₄": {"valence": 0.0, "conduction": 1.51}, "amorphous Al₂O₃": {"valence": 0.38, "conduction": 4.76}}}, "binding_energy_eV": {"against a free F atom": {"with both in charge +1": {"HSE06": 5.96, "HISS": 6.22, "r²SCAN": 6.18}, "at the valence edge": {"HSE06": 3.0, "HISS": 2.64, "r²SCAN": 4.16}, "at mid-gap": {"HSE06": 4.31, "HISS": 4.41, "r²SCAN": 4.91}, "at the conduction edge": {"HSE06": 5.62, "HISS": 5.59, "r²SCAN": 5.67}}, "against interstitial F, as found at one place 6.3 Å into the amorphous InGaZnO₄": {"at mid-gap, with that in its lowest charge, which in HSE06 is +1": {"HSE06": 1.99}}}, "reaction_energy_at_mid-gap_eV": {"exchanging atoms with F₂ molecules": {"HSE06": -3.53, "HISS": -3.77, "r²SCAN": -4.06}}, "effect on the gap of amorphous InGaZnO₄": {"bare, it has the charge +2 across the gap, as a fixed charge or an ionised donor; with the passivant, it has the charge +1 across the gap, as a fixed charge or an ionised donor": ["HSE06", "r²SCAN"], "bare, it has a deep level in the gap; with the passivant, it has the charge +1 across the gap, as a fixed charge or an ionised donor": ["HISS"]}, "lowest_held_charges_as_the_Fermi_level_rises_through_that_gap": {"bare": {"HSE06": ["+2"], "HISS": ["+2", "0"], "TASK": ["+2", "0"], "r²SCAN": ["+2"]}, "passivated": {"HSE06": ["+1"], "HISS": ["+1"], "r²SCAN": ["+1"]}}, "charge_transition_levels_eV": {"bare": {"+2/+1, which are never the lowest together in HSE06": {"HSE06": 2.96, "HISS": 3.58, "TASK": 2.25, "r²SCAN": 2.03}, "+2/0": {"HSE06": 2.66, "HISS": 3.25, "TASK": 1.87, "r²SCAN": 1.74}, "+1/0, which are never the lowest together in HSE06": {"HSE06": 2.35, "HISS": 2.93, "TASK": 1.5, "r²SCAN": 1.46}}, "passivated": "No deep level was found."}, "agreement_of_the_functionals": {"spread_of_the_binding_energy_at_mid-gap": "0.60 eV, or 14% of HSE06's binding energy", "all_give_the_reaction_with_the_elements_one_sign": true, "all_give_one_effect_on_the_gap": false}, "bare_at_mid-gap_in_HSE06": [{"charge": "+2", "net_spin_moment_mu_B": 0, "atoms": [{"atom": "Ga12", "bonds_angstrom": {"O83": 1.812, "O268": 1.816, "O119": 1.862, "O259": 1.9}, "bond_angles_degrees": [83.3, 85.1, 99.1, 106.9, 119.8, 153.9], "iao_charge": 1.16, "iao_charge_in_the_clean_stack": 1.11}, {"atom": "Zn44", "bonds_angstrom": {"O193": 1.884, "O138": 1.927, "O264": 2.1, "O104": 2.152}, "bond_angles_degrees": [85.6, 90.7, 91.3, 94.1, 158.1, 175.4], "iao_charge": 1.51, "iao_charge_in_the_clean_stack": 1.52}, {"atom": "Ga3", "bonds_angstrom": {"O268": 1.807, "O266": 1.896, "O132": 1.92, "O138": 1.984, "O103": 2.019}, "iao_charge": 1.0, "iao_charge_in_the_clean_stack": 0.99}, {"atom": "In24", "bonds_angstrom": {"O195": 2.006, "O263": 2.025, "O91": 2.043, "O248": 2.197}, "bond_angles_degrees": [91.1, 98.8, 99.0, 107.1, 121.1, 127.9], "iao_charge": 1.18, "iao_charge_in_the_clean_stack": 1.16}, {"atom": "O132", "bonds_angstrom": {"Ga3": 1.92, "Ga10": 1.926, "In38": 2.232, "Zn41": 2.244}, "bond_angles_degrees": [90.3, 90.5, 100.9, 101.3, 142.0, 142.6], "iao_charge": -0.86, "iao_charge_in_the_clean_stack": -0.89}, {"atom": "In25", "bonds_angstrom": {"O225": 2.128, "O106": 2.131, "O122": 2.192, "O229": 2.193, "O204": 2.381}, "iao_charge": 1.33, "iao_charge_in_the_clean_stack": 1.31}, {"atom": "O117", "bonds_angstrom": {"Ga8": 1.856, "In39": 2.171, "In31": 2.298}, "bond_angles_degrees": [88.6, 106.1, 134.3], "iao_charge": -0.84, "iao_charge_in_the_clean_stack": -0.82}, {"atom": "In39", "bonds_angstrom": {"O218": 2.078, "O102": 2.085, "O70": 2.147, "O117": 2.171, "O261": 2.177}, "iao_charge": 1.24, "iao_charge_in_the_clean_stack": 1.25}], "distances_across_the_defect_angstrom": {"Zn44–Ga3": 3.31, "Ga12–Ga3": 3.33, "Ga12–Zn44": 4.04}, "new_bonds_angstrom": {"Ga3–O132": 1.92, "Ga6–O258": 2.26, "In25–O204": 2.38, "In39–O117": 2.17, "Zn43–O85": 2.3, "Zn44–O104": 2.15}, "broken_bonds_angstrom": {"In24–O132": 3.27, "In25–O117": 2.83, "In39–O72": 3.04, "Zn60–O263": 2.78, "O82–Al171": 2.48}, "largest_move_of_a_host_atom_angstrom": {"within 5 Å": 1.03, "beyond": 0.66}, "included_correction_for_periodic_images_eV": 0.23}], "passivated_in_HSE06": [{"charge": "+1", "net_spin_moment_mu_B": 0, "atoms": [{"atom": "F271", "bonds_angstrom": {"Ga12": 1.906, "Zn44": 2.089}, "bond_angles_degrees": [114.8], "iao_charge": -0.58}], "new_bonds_angstrom": {"Ga12–F271": 1.91, "Zn44–F271": 2.09}, "largest_move_of_a_host_atom_angstrom": {"within 5 Å": 0.34, "beyond": 0.21}, "included_correction_for_periodic_images_eV": 0.06, "near_atoms_angstrom": {"F271": [0.0, 0.0, 0.0], "Ga12": [-1.01, -0.57, 1.51], "Zn44": [1.95, 0.62, 0.43], "O268": [0.04, -2.18, 1.52], "Ga3": [1.1, -2.48, 0.12], "O138": [2.51, -1.24, 0.09], "O81": [-1.23, 0.07, -2.55], "O83": [-1.7, 1.08, 2.04], "Ga10": [0.66, 0.55, -2.8], "O253": [-1.06, 2.74, -0.22], "Zn53": [-1.56, 1.84, -1.81], "O193": [2.04, 2.5, 0.32], "O259": [-0.13, -0.46, 3.23], "O104": [2.43, 0.67, -2.08], "Zn41": [-0.96, -2.14, -2.38], "O132": [0.96, -1.36, -2.93], "O119": [-2.72, -1.41, 1.52]}}], "charges_tried_and_not_held_with_the_passivant": {"r²SCAN": {"0": "an electron lay in the stack's own empty states, wholly or in part"}}, "run_times": ["r²SCAN relaxation in our DFT code, 50 runs (269 to 271 atoms): 71 to 587 s each on 16 vCPUs (AMD EPYC, Intel Xeon).", "search of the defect's forms with the learned potential PET-MAD, 6 runs (269 to 271 atoms): 136 to 718 s each on 16 vCPUs (AMD EPYC, Intel Xeon).", "r²SCAN single point with a search for lower states in our DFT code, 9 runs (269 to 271 atoms): 135 to 426 s each on 16 vCPUs (AMD EPYC, Intel Xeon).", "r²SCAN rough single points on the proposed forms in our DFT code, 12 runs (269 to 271 atoms): 36 to 239 s each on 16 vCPUs (AMD EPYC, Intel Xeon).", "relaxations with a learned potential, and not DFT, 12 runs (269 to 271 atoms): 7 to 19 s each on one shared H100.", "HSE06 relaxation in our DFT code, 6 runs (269 to 271 atoms): 19 to 38 s each on one H200.", "HSE06 single point with a search for lower states in our DFT code, 6 runs (269 to 271 atoms): 34 to 46 s each on one H200.", "HSE06 relaxation in our DFT code, 6 runs (269 to 271 atoms): 17 to 40 s each on one H100.", "HSE06 single point with a search for lower states in our DFT code, 2 runs (269 atoms): 37 to 38 s each on one H100.", "HISS single point with a search for lower states in our DFT code, 3 runs (269 to 270 atoms): 52 to 67 s each on one H200.", "HISS single point with a search for lower states in our DFT code, 2 runs (269 to 270 atoms): 60 to 63 s each on one H100.", "TASK single point with a search for lower states in our DFT code, 4 runs (269 to 270 atoms): 129 to 366 s each on 16 vCPUs (AMD EPYC).", "HSE06 relaxation in our DFT code (271 atoms): 524 s on 16 vCPUs (AMD EPYC)."]}